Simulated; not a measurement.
{"formula": "MoSe2", "space_group": "P6_3/mmc", "property": "point defect", "of": {"defect": "interstitial Se"}, "method": {"name": "r²SCAN+rVV10 supercell at one k-point, searched from several starting structures in PBEsol, corrected for its size, and set against HSE06's band edges, with the energies of the states that are stable or nearly so from a larger supercell of 114 atoms", "program": "VASP 6.6.1, with our DFT code for the band edges and the permittivity, and pydefect 0.10.1 for the correction", "known_error": "This sort of defect wasn't checked systematically, but donors' levels deeper than 0.1 eV were 0.4 eV from measured ones on average, and anion vacancies' 0.6 eV; formation energies were 0.5 eV off for Schottky and Frenkel pairs, nearly all in halides, and a like calculation of neutral oxygen vacancies was 0.8 eV off; those tests had no larger supercell."}, "notes": ["Charges from 0 to −2 were calculated, in a supercell of 54 atoms whose images lie 9.9 Å apart. There, at one mean-value k-point, away from Γ, VASP relaxed twelve defect structures with PBEsol, and then, with r²SCAN+rVV10, the best at each charge that the defect held. A relaxation stops, often at its first step in the second functional, once it is predicted to gain under 4 meV more in the first or 8 meV in the second, and that gain is counted. One that runs out of steps may have up to 50 meV left. The size correction (after Kumagai and Oba) uses a static permittivity of 6.8 to 16.4 by axis."], "caution": "The crystal's structure or ground state is in some doubt; see the notes after the results.", "values": {"host_band_gap_eV": 1.39, "stable_charges": [0, -2], "further_charges_may_be_stable": true, "transition_levels": [{"charges": "0/-2", "above_valence_band_eV": 1.3, "below_conduction_band_eV": 0.09}], "formation_energy_with_fermi_level_at_valence_band_top_eV": {"0": 3.63, "-1": 5.09, "-2": 6.23}, "formation_energy_with_fermi_level_in_mid_gap_eV": 3.63, "growth_for_these_energies": {"favours_the_defect": "most", "chemical_potentials_from_elements_at_0_K_eV": {"Se": 0.0}, "in_equilibrium_with": ["elemental Se"]}, "opposite_growth": {"chemical_potentials_from_elements_at_0_K_eV": {"Se": -1.13}, "in_equilibrium_with": ["elemental Mo"], "adds_to_formation_energy_eV": 1.13}, "capture_of_a_carrier": {"charge_before": -2, "captures": "hole", "zero_phonon_line_eV": 1.14, "relaxation_energy_eV": 0.11, "mean_phonon_energy_meV": 14, "huang_rhys_factor": 7.8, "classical_barrier_to_nonradiative_capture_eV": 2.45, "emission_peak_if_radiative_eV": 1.03, "emission_width_at_300_K_eV": 0.18}}, "structure": {"cell": {"a": 3.305, "c": 13.092}, "sites": [["Mo", "2c", "1/3", "2/3", 0.25], ["Se", "4f", "1/3", "2/3", 0.6234]], "relaxed_in": "r²SCAN+rVV10", "starting_structure": "a calculated one from the Materials Project"}, "ground_state": {"method": "r²SCAN+rVV10", "program": "our DFT code", "energy_above_hull_meV_per_atom": 0, "magnetic_order": "none"}, "notes_on_the_results": {"notes": ["Aligned by the mean electrostatic potential, HSE06's valence-band top lies 0.22 eV below r²SCAN+rVV10's, and its conduction-band bottom 0.20 eV above r²SCAN+rVV10's, whose gap is 0.98 eV with the supercell's settings. Unless it is said below, a deep level stays put while those edges move, so its depth changes by that edge's shift.", "With r²SCAN+rVV10, VASP also relaxed the states that are stable or nearly so in a larger supercell, of 114 atoms whose images lie 14.4 Å apart, and corrected them likewise. That changed their energies by −0.07 eV at 0, +0.16 eV at −1 and +0.29 eV at −2. The results include those changes, while the structures, the relaxation that follows a capture and any other state's energy are the first cell's. Counting from the valence-band top, the first cell alone gave (0/−2) at 1.12 eV. A still larger cell might move (0/−2) by up to as much again, either way.", "The level (0/−2) takes more than one electron at once (negative U), and there the charge −1 lies 0.16 eV higher.", "At a charge of −2, it has 6 Se at 2.67 to 2.69 Å. At a charge of 0, it has 2 Se at 2.32 Å.", "At a charge of −2 the defect can capture a hole from the valence-band top, which frees 1.14 eV. The atoms then move, by 6.3 amu^½ Å in mass-weighted distance, and give 0.11 eV to phonons, so the emission peaks at 1.03 eV. By the forces that set off that motion, the phonons' mean energy is 14 meV, and so the Huang–Rhys factor is 7.8. That makes the band 0.09 eV wide at half its height in the cold, and 0.18 eV at 300 K. The two states' parabolas cross 2.5 eV up, which is the classical barrier to capture without light. Any error in HSE06's gap passes into these energies. This capture is at the level (−1/−2), 1.14 eV above the valence-band top and 0.25 eV below the conduction-band bottom. That isn't among the levels above, since the state at a charge of −1 misses being stable by 0.16 eV where it comes nearest. In that state, with one unpaired electron and 73% of the atoms' spin on one Se and two Mo, it has 6 Se at 2.56 to 2.76 Å. Stiff modes rule the phonons' mean energy, so the Huang–Rhys factor is a lower bound. In our tests in GaN, this method's emission peaks were 0.15 to 0.9 eV too low.", "At a charge of 0 at least one starting structure didn't settle, or rearranged the whole cell, and is left out. No run was made at a positive charge, since the search stops where PBEsol shows no level of the defect's own for more holes, so such a state isn't ruled out. That near the conduction-band bottom, and at so high a charge, (0/−2) may not lie in the gap at all, given the error of the correction for the cell's size.", "The level (0/−2) lies inside r²SCAN's own conduction band, and would leave the gap if it moved with that edge to HSE06's. Each charge's spin was chosen in PBEsol, at a k-point that splits degenerate levels, so a higher one may be the true one. Only the nearest neighbours are listed, so longer bonds may be left out.", "The remaining notes are on the crystal's structure and ground state.", "At its size, the gap in r²SCAN+rVV10 is typically 20 to 40% too narrow, by our tests, and can be under half the real one."]}, "run_times": {"this_property": ["Our DFT code, r²SCAN single point, 2 runs (6 atoms): 9 s (98 k-points) and 13 s (363 k-points) on 4 vCPUs (Intel Xeon).", "Our DFT code, r²SCAN single point with band energies, 3 runs (6 atoms): from 6 s (243 k-points, bands at 4 k-points) to 12 s (98 k-points, bands at 18 k-points) on 4 vCPUs, summing to 26 s.", "Our DFT code, HSE06 single point with band energies (6 atoms, 128 k-points, bands at 3 k-points): 28 s on 16 vCPUs (AMD EPYC).", "Our DFT code, r²SCAN DFPT Γ-point phonons, permittivity and Born charges with their ground state (6 atoms, 300 k-points, 300-point k-mesh for the density and further k-points of its own for the field's response): 25 s on 16 vCPUs (AMD EPYC).", "pydefect, finite-size charge corrections, 11 runs: 2 to 3 s each on 4 vCPUs (AMD EPYC), summing to 25 s.", "Its runs, timed or not, include those on the perfect crystal, and any on an element, but not those behind its hull of competing phases."]}}